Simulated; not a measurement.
{"formula": "As", "space_group": "R-3m", "property": "relaxed structure and ground state", "method": {"name": "HSEsol", "program": "dft", "in_general": "The crystal is relaxed with density functional theory in a plane-wave PAW code, using HSEsol, a hybrid of PBEsol with a quarter of exact exchange at short range, with spin. DFT starts from a learned potential's guess (PET-MAD or PET-OMat) where that lies near the starting structure, and from the starting structure too where the guess goes far. A few collinear magnetic orders are tried wherever a moment survives, and the relaxation keeps the starting symmetry unless such an order lowers it. All this is at 0 K, for perfectly ordered crystals, without zero-point energy, spin–orbit coupling, a Hubbard U or long-range dispersion forces. Here r²SCAN relaxes each crystal first and searches its magnetic orders. HSEsol then relaxes it again on a coarser k-mesh, and its energy is corrected to the usual mesh by the change that r²SCAN shows between the two. In HSE06, where we tested it, that leaves an error of about 2 meV per atom in an insulator, and up to 20 in a metal. Where both functionals give a crystal no moments and a gap of over 0.15 eV, and r²SCAN shows that the coarser mesh displaces its structure, that is corrected in the same way.", "caveats": ["HSEsol keeps HSE06's screening length, which HSE06's authors chose partly by its agreement with 13 solids' measured band gaps, and this crystal may have been among them."]}, "caution": "Some of these results are doubtful; see the notes after them.", "structure": {"cell": {"a": 3.544, "c": 14.959}, "sites": [["As", "6c", 0, 0, 0.2122]], "relaxed_in": "HSEsol", "starting_structure": "a measured one from the Crystallography Open Database", "before_relaxation": {"space_group": "R-3m", "cell": {"a": 3.76, "c": 10.547}, "sites": [["As", "6c", 0, 0, 0.2271]]}}, "values": {"volume_Å3_per_atom": 27.12, "density_g_per_cm3": 4.59, "formation_energy_eV_per_atom": 0.019, "band_gap_eV": 0.7, "least_direct_gap_eV": 1.64, "magnetic_order": "none"}, "measured": ["Measured at 299 K: a = 3.760 Å and c = 10.547 Å (Schiferl and Barrett, Journal of Applied Crystallography, 1969; COD 9009652). The relaxed volume is 26.0% larger. In the measured cell, the relaxed fractional coordinates put every atom within 0.16 Å of its measured place."], "notes_on_the_results": {"notes": ["Relaxed As: space group R-3m, 2 atoms in the primitive cell, 27.12 Å³ per atom, 4.59 g/cm³", "Neighbours: As has 3 As at 2.46 Å.", "The strongest bonds, judged by their lengths, form layers, and the shortest contact between those is As–As at 4.16 Å.", "DFT ends in this structure both from the starting structure and from a learned potential's guess.", "Formation energy: 0.019 eV per atom, from black As (space group Cmce; HSEsol puts this form 19 meV per atom lower than grey As).", "Magnetism: no moments.", "r²SCAN had relaxed the crystal to 28.44 Å³ per atom.", "Band gap (HSEsol): 0.70 eV, indirect, from the zone-boundary point k = (0, 0, 1.5) to a point near k = (0.36, 0, 0.32). The least direct gap is 1.64 eV, at the zone-boundary point k = (0, 0, 1.5). On this structure r²SCAN's gap is 0.50 eV, and its least direct gap is 1.42 eV. Here k is in the reciprocal axes of the conventional cell."], "on_the_method": {"caveats": ["Its layers, chains or molecules are all but unbound in this functional, so its volume probably depends on where the relaxation stopped."]}}, "run_times": {"this_calculation": ["r²SCAN single point, 7 runs (2 atoms): from 2 s (196 k-points) to 4 s (6×6×6 k-mesh, spin-polarised) on 4 vCPUs, summing to 20 s.", "r²SCAN relaxation, 6 runs (2 atoms): from 3 s (196 k-points, 2 steps) to 40 s (2,048 k-points, 13 steps) on 4 vCPUs, summing to 1.7 min.", "HSEsol relaxation, 2 runs (2 atoms): 47 s (256 k-points, 7 steps) and 82 s (196 k-points, 9 steps) on 16 vCPUs (AMD EPYC).", "r²SCAN single point with band energies, 4 runs (2 atoms, 500 k-points): from 2 s (bands at 8 k-points) to 4 s (bands at 265 k-points) on 4 vCPUs (Intel Xeon), summing to 11 s.", "HSEsol single point with band energies (2 atoms, 320 k-points, bands at 3 k-points): 14 s on 16 vCPUs (AMD EPYC).", "Together these used 47 vCPU-minutes."]}}